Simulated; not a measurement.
{"formula": "SrHf4(PO4)6", "space_group": "R-3", "property": "electric field gradients and quadrupole couplings", "method": {"name": "r²SCAN", "program": "dft", "known_error": "In our tests on 74 crystals, 83 quadrupole couplings of various elements lay typically 10% from the measured ones, and within 25% four times in five, though small ones can be far off."}, "notes": ["The gradients are for atoms at rest. Vzz is the tensor's principal value of largest size. A coupling is the size of eQVzz/h, for the isotope's tabulated quadrupole moment Q (Stone, IAEA, INDC(NDS)-0833, 2021). A site's number counts its element's sites in the structure's order.", "Spin–orbit coupling is left out, which can move the gradients at and beside Hf. In our tests it moved some heavy elements' by next to nothing, and Bi's in Bi₂Se₃ by over half.", "The remaining notes are on the crystal's structure and ground state.", "The gap in r²SCAN is typically 20 to 30% too narrow, by our tests."], "caution": "Some of these results are doubtful; see the notes after them.", "structure": {"cell": {"a": 8.682, "c": 23.375}, "sites": [["Sr", "3a", 0, 0, 0], ["Hf", "6c", 0, 0, 0.1493], ["Hf", "6c", 0, 0, 0.355], ["P", "18f", 0.007, 0.2901, 0.748], ["O", "18f", 0.0045, 0.1833, 0.0886], ["O", "18f", 0.0059, 0.8095, 0.1966], ["O", "18f", 0.0584, 0.2193, 0.4024], ["O", "18f", 0.0669, 0.219, 0.6979]], "relaxed_in": "r²SCAN", "starting_structure": "a guess, made by putting other elements into another crystal's structure, and relaxing or resizing it with learned potentials"}, "values": {"sites": {"Sr": {"Vzz_1e21_V_per_m2": -11.9, "asymmetry": 0.0, "isotope": "87Sr", "quadrupole_coupling_size_MHz": 87.5, "highest_NQR_line_MHz": 14.6}, "Hf1": {"Vzz_1e21_V_per_m2": -8.36, "asymmetry": 0.0, "isotope": "177Hf", "quadrupole_coupling_size_MHz": 681, "highest_NQR_line_MHz": 146}, "Hf2": {"Vzz_1e21_V_per_m2": 4.71, "asymmetry": 0.0, "isotope": "177Hf", "quadrupole_coupling_size_MHz": 384, "highest_NQR_line_MHz": 82.3}, "P": {"Vzz_1e21_V_per_m2": 0.84, "asymmetry": 0.83}, "O1": {"Vzz_1e21_V_per_m2": 9.2, "asymmetry": 0.29, "Vzz_axis": "towards a neighbouring P", "isotope": "17O", "quadrupole_coupling_size_MHz": 5.7, "highest_NQR_line_MHz": 1.68}, "O2": {"Vzz_1e21_V_per_m2": 9.44, "asymmetry": 0.07, "Vzz_axis": "towards a neighbouring P", "isotope": "17O", "quadrupole_coupling_size_MHz": 5.84, "highest_NQR_line_MHz": 1.75}, "O3": {"Vzz_1e21_V_per_m2": 9.39, "asymmetry": 0.04, "Vzz_axis": "towards a neighbouring P", "isotope": "17O", "quadrupole_coupling_size_MHz": 5.81, "highest_NQR_line_MHz": 1.74}, "O4": {"Vzz_1e21_V_per_m2": 9.16, "asymmetry": 0.18, "Vzz_axis": "towards a neighbouring P", "isotope": "17O", "quadrupole_coupling_size_MHz": 5.67, "highest_NQR_line_MHz": 1.69}}}, "ground_state": {"method": "r²SCAN", "program": "dft", "energy_above_hull_meV_per_atom": 0, "magnetic_order": "none"}, "notes_on_the_results": {"notes": ["By Löwdin's projections, O1's p orbital along the axis of Vzz holds 1.55 electrons, and the two across it 1.78 each on average; O2's p orbital along the axis of Vzz holds 1.55 electrons, and the two across it 1.77 each on average; O3's p orbital along the axis of Vzz holds 1.55 electrons, and the two across it 1.77 each on average. These counts move charge from anions to cations, so they compare only between sites with like neighbours, and to about 0.03 electron. In our tests such counts followed large changes of a gradient, but not always those of about 10%.", "Where the asymmetry is near 1, Vzz's sign and axis say little."]}, "run_times": {"this_property": ["r²SCAN single point with electric field gradients (35 atoms, 98 k-points): 17 s on 16 vCPUs (AMD EPYC).", "r²SCAN single point (35 atoms, 98 k-points): 17 s on 16 vCPUs (AMD EPYC).", "Together these used 9.1 vCPU-minutes."]}}